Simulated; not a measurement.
{"material": "amorphous W₃₃Ni₂₅P₂₅B₁₇", "nominal_atomic_percent": {"B": 17.0, "Ni": 25.0, "P": 25.0, "W": 33.0}, "how_its_cells_were_made": "The learned potential PET-MAD-S 1.6 cooled 6 melts of about 100 atoms (starting temperature 4100 to 4500 K) at 110 to 120 K/ps, with its pressure corrected to DFT's, to 45% of their starting temperature, and then to 300 K in a few ps. VASP, in r²SCAN at one k-point, without spin, then relaxed each glass's atoms and volume at 0 K. So fast a quench leaves more disorder than a real glass has, and the composition may really crystallise or unmix.", "cell": "Number 4 of 5. One cell's values scatter about the glass's.", "atoms_in_the_cell": {"B": 17, "Ni": 25, "P": 25, "W": 33}, "structure": {"method": "A learned potential's quench, relaxed in r²SCAN by VASP.", "cubic_cell_side_angstrom": 10.726, "positions_angstrom": {"B": [[8.72, 6.46, 0.08], [1.4, 6.03, 10.71], [0.38, 3.46, 0.65], [9.36, 7.5, 1.51], [9.05, 1.6, 10.27], [10.71, 1.97, 10.64], [0.54, 4.7, 10.08], [10.7, 9.72, 0.03], [8.76, 3.65, 4.51], [6.76, 10.43, 0.8], [8.73, 8.68, 2.69], [10.29, 3.48, 5.51], [9.5, 8.21, 10.44], [9.98, 0.47, 0.63], [5.25, 9.13, 5.4], [3.62, 8.3, 5.52], [8.77, 4.45, 2.97]], "Ni": [[4.79, 0.28, 5.5], [5.37, 0.83, 2.98], [2.47, 4.41, 9.39], [0.55, 7.85, 0.68], [7.07, 8.71, 6.2], [3.79, 7.57, 1.3], [1.64, 1.82, 1.12], [8.68, 5.67, 7.5], [2.15, 7.9, 9.21], [1.78, 6.11, 2.11], [7.26, 3.0, 3.22], [4.3, 1.31, 0.88], [5.08, 9.62, 1.3], [5.79, 5.04, 3.26], [1.27, 0.56, 9.68], [5.33, 2.93, 7.27], [10.29, 6.43, 9.57], [10.25, 1.9, 8.55], [10.62, 9.27, 8.62], [4.25, 6.6, 9.63], [2.56, 10.04, 5.95], [2.76, 6.94, 4.23], [3.48, 4.37, 2.64], [1.84, 2.1, 3.6], [8.39, 10.62, 1.92]], "P": [[4.04, 8.73, 10.15], [6.41, 1.6, 6.05], [1.57, 2.53, 8.32], [5.35, 2.05, 9.23], [0.71, 9.51, 4.99], [3.23, 5.56, 0.61], [8.74, 3.51, 7.43], [3.07, 0.59, 2.58], [5.56, 7.23, 2.46], [3.01, 1.5, 5.43], [4.4, 4.77, 8.23], [1.38, 3.84, 2.34], [0.98, 6.83, 5.48], [9.76, 0.13, 7.15], [7.79, 6.73, 5.79], [3.97, 5.08, 4.81], [2.04, 9.81, 8.12], [2.01, 8.27, 2.42], [6.44, 6.43, 10.08], [5.28, 3.02, 2.2], [3.0, 2.21, 10.14], [0.76, 6.98, 7.8], [10.46, 1.35, 3.75], [7.45, 0.83, 3.63], [7.0, 9.91, 7.95]], "W": [[7.41, 4.83, 1.06], [4.84, 2.89, 4.63], [2.94, 3.63, 6.66], [3.91, 9.28, 3.51], [6.04, 6.45, 7.59], [10.63, 7.59, 3.38], [10.19, 5.36, 1.5], [7.87, 6.59, 3.22], [0.34, 4.49, 7.58], [5.55, 10.49, 9.69], [9.09, 9.96, 4.57], [7.36, 8.15, 0.89], [6.94, 4.32, 5.68], [8.07, 7.81, 8.71], [1.46, 4.57, 4.71], [0.76, 1.75, 6.08], [9.27, 3.83, 9.97], [8.7, 1.77, 5.52], [9.68, 5.51, 4.9], [5.43, 6.98, 4.99], [8.45, 10.21, 10.01], [4.79, 3.86, 0.03], [6.81, 4.21, 8.88], [7.03, 1.96, 0.48], [7.66, 1.47, 8.31], [0.14, 10.07, 2.46], [6.62, 9.25, 3.52], [4.48, 8.82, 7.49], [2.37, 9.9, 0.71], [3.44, 0.96, 7.95], [9.31, 2.5, 1.72], [3.06, 6.42, 6.88], [9.79, 8.05, 6.37]]}}, "density": {"method": "The volume that VASP's r²SCAN gave after the learned potential's quench.", "known_error": "Against 31 measured amorphous metals it was 3% high on average, and its root-mean-square error in a change was 9%.", "g_per_cm3": 11.4}, "resistivity": {"method": "Calculated by the Kubo–Greenwood formula, in r²SCAN without spin, by our plane-wave PAW DFT code, at 500 eV on a shifted 3×3×3 mesh. The formula's delta function is broadened to a half-width of 0.1 eV at 1/e of its height. The conductivity is averaged over the axes. The structure is VASP's relaxed one, with no thermal motion, so the temperature enters only by the Fermi function. Spin–orbit coupling, localisation beyond the cell, and a real sample's impurities, voids and surfaces are left out.", "known_error": "It narrowly missed our bar on 93 measured amorphous metals with under 40% of Mn, Fe and Co. It was about 10% low on average, and the root-mean-square error of the logarithm was 26% (32% among films), against 53% for one constant. By a split made afterwards, the 71 that are based on transition metals give 21% against 28%, with 83% of clearly different pairs in the right order, where our bar is 85%. All ten that measure over 300 µΩ cm came out at 0.4 to 0.7 of that. Only one of the 93 held nitrogen, and none was a boride or phosphide of an early transition metal.", "cautions": ["Some of these results are doubtful; see the notes after them."], "at_300_k_microohm_cm": 216.0, "at_other_broadenings_microohm_cm": {"0.05 eV": 249.0, "0.2 eV": 198.0, "0.4 eV": 184.0}, "notes_on_the_results": {"cautions": ["In this cell, the program found no broadening at which the conductivity is level at 300 K.", "The ten checked alloys that were calculated at over 200 µΩ cm came out at 0.5 to 1.4 of their measured values, and mostly too low."]}}, "density_of_states": {"method": "Our sums over the same levels, in r²SCAN without spin, by our plane-wave PAW DFT code, each broadened by exp(−x²/s²) with s = 0.15 eV, and counting both spins.", "known_error": "It wasn't checked against measurements. A measured Sommerfeld coefficient is larger than the bare one, by the electrons' coupling to vibrations and spins.", "at_the_fermi_level_per_ev_and_atom": 0.42}, "run_times": ["r²SCAN ground state and Kubo–Greenwood sums in our DFT code (100 atoms): 154 s on 16 vCPUs (AMD EPYC)."]}